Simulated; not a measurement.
{"fragment": "SiCl3N(C(CH3)(NCH(CH3)2))(CH(CH3)2)", "formula": "SiC8H17N2Cl3", "face": "NiSi(111)", "about": "Part of a network of reactions for the thermal atomic layer deposition of NiSi on itself. The slab was cut from the crystal at rev-vdW-DF2's lattice (a = 5.156, b = 3.364, c = 5.600 Å), and is 8.2 Å thick, with its lowest 57% of atoms held and Ni and Si outermost. In rev-vdW-DF2 it had the lowest surface energy, by only 1 to 3%, of 39 endings of 9 low-index faces that aren't polar, each in its smallest cell, at chemical potentials midway between those of the film's equilibria with its two neighbouring solids. In rev-vdW-DF2's tests of this slab with Cl, CO and an adatom, a finer k-mesh than the energies' moved an energy of adsorption by up to 0.01 eV (0.8%), a wider cell (where the site was the same) by 0.009 eV (0.7%), and more held layers by 0.03 eV (2.3%), where the percentages are of those energies' mean size.", "method": "Plane-wave PAW DFT. rev-vdW-DF2 made the structures and vibrations, from starts that learned potentials proposed, and r²SCAN+rVV10, optB88-vdW and RPBE are single points on those structures. optB88-vdW is close kin to rev-vdW-DF2, so their agreement shows little, and RPBE has no dispersion, so it binds large fragments too weakly. A star marks what is adsorbed. Each fragment is alone in its cell on a clean face, where a film that grows is crowded and rough. Energies are electronic, with no zero-point energy unless they say so. The slab is Ni56Si64, with its lowest 68 atoms held, in a cell of 1.54 nm² by 27.5 Å, with a dipole correction. Its k-mesh is 2×2 shifted for structures and 3×3 shifted for energies, which are extrapolated from a Gaussian smearing of 0.2 eV. Each energy had a search for lower electronic states. rev-vdW-DF2's also tested for a magnet, and the other methods have spin only where it found one. Free molecules and solids were relaxed in rev-vdW-DF2 too, in cells and meshes of their own, and each method has one cutoff for them and the slab. Atoms count as bonded within 1.22 times the sum of their covalent radii plus 0.1 Å, and hollows of different stacking aren't told apart. Wavenumbers are with the slab held still, so by the reduced mass the stretch of a bond to one of its atoms is too low, by up to about half where that atom is much the lighter.", "search": "The learned potential PET-MAD relaxed 112 starts, which were made by bringing the free molecule down onto the face, so a form that lies behind a barrier isn't among them. It then tried 96 changes to the lowest. Another learned potential relaxed 144 more starts. DFT relaxed 4 of the proposed structures.", "known_errors": ["Against 9 binding energies of H, O and small molecules on Ru, Rh and Ir, derived from measurements, the mean absolute error was 0.33 eV (29% of the mean size) in rev-vdW-DF2, 0.49 (43%) in r²SCAN+rVV10, 0.33 (29%) in optB88-vdW and 0.29 (25%) in RPBE. In rev-vdW-DF2, all of them were too strong. RPBE's error is mostly that of NH₃ and two alkanes, which it binds too weakly or not at all. In rev-vdW-DF2, 7 differences between them of over 0.2 eV (0.61 on average) were 25% off, and 100% had the right sign. So rev-vdW-DF2 missed our pass mark (0.2 eV and 25%, with differences under 50% off and 85% right in sign). Trends between faces are barely tested. No measured case had a halogen, a precursor or a large ligand, or was on Mo or a compound.", "A random 75 early fragments were searched again, about three times as hard and from another seed. In rev-vdW-DF2 that found a state over 0.1 eV lower (3% of a mean formation energy) in 6 of them, by at most 0.8 eV. The larger ones among them had had about 50 to 65 starts on PET-MAD, where later ones have 112."], "adsorption_energy_eV": {"reaction": "SiCl3N(C(CH3)(NCH(CH3)2))(CH(CH3)2)(g) → SiCl3N(C(CH3)(NCH(CH3)2))(CH(CH3)2)*", "rev-vdW-DF2": -1.03, "r²SCAN+rVV10": -1.2, "optB88-vdW": -1.22, "RPBE": 1.14, "range": "2.36 eV, 206% of their mean size (0.19 eV without RPBE)", "signs": "differ, but only by RPBE's"}, "formation_energy_eV": {"reaction": "8 CH4(g) + 2 NH3(g) + SiH4(g) + 3 HCl(g) → SiCl3N(C(CH3)(NCH(CH3)2))(CH(CH3)2)* + 14 H2(g)", "rev-vdW-DF2": 2.69, "r²SCAN+rVV10": 3.3, "optB88-vdW": 2.3, "RPBE": 7.27, "range": "4.97 eV, 128% of their mean size (1.00 eV without RPBE)", "signs": "agree"}, "desorption": {"about": "Whole, by detailed balance with an ideal gas, assuming that every collision sticks with no barrier, on 15 sites a nm². It may react sooner. The adsorbate's atoms vibrate harmonically on a rigid slab, with imaginary modes and those under 50 cm⁻¹ raised to that, which understates the entropy of what is loosely bound.", "°C": [200, 300, 400], "rev-vdW-DF2_zero_point_change_on_adsorbing_eV": -0.04, "free_energy_of_adsorption_at_10_Pa_eV": {"rev-vdW-DF2": [0.52, 0.85, 1.17], "r²SCAN+rVV10": [0.34, 0.67, 0.99], "optB88-vdW": [0.32, 0.65, 0.97]}, "log10_rate_constant_per_s": {"rev-vdW-DF2": [9.2, 11.1, 12.4], "r²SCAN+rVV10": [7.3, 9.5, 11.0], "optB88-vdW": [7.1, 9.4, 10.9], "range": [2.1, 1.7, 1.5]}, "unbound_at_this_structure_or_too_weakly_bound_for_a_rate_in": ["RPBE"]}, "in_rev-vdW-DF2": {"bonded": "C to 1 Si; N to 1 Si", "bonds_to_the_slab_Å": {"C5–Si(s)": [2.04], "N6–Si(s)": [1.8]}, "own_bonds_Å": {"C1–C5": 1.53, "C5–N6": 1.5, "N6–C7": 1.5, "C7–C9": 1.54, "C7–C13": 1.53, "C5–N17": 1.49, "N17–C18": 1.5, "C18–C20": 1.52, "C18–C24": 1.53, "N17–Si28": 1.73, "Si28–Cl29": 2.07, "Si28–Cl30": 2.06, "Si28–Cl31": 2.06}, "bader_charge_e": -1.25, "bader_charges_e": {"C1": -0.03, "C5": 0.09, "N6": -1.33, "C7": 0.32, "C9": 0.01, "C13": 0.01, "N17": -1.42, "C18": 0.31, "C20": 0.02, "C24": 0.0, "Si28": 2.9, "Cl29": -0.73, "Cl30": -0.73, "Cl31": -0.73}, "work_function_eV": {"clean": 4.92, "with_it": 4.74}, "largest_move_of_a_slab_atom_Å": 0.45, "wavenumbers_cm-1": "26 26 41 51 72 97 104 113 120 138 145 159 178 188 189 203 206 212 227 238 252 260 274 282 312 353 356 397 417 446 457 480 519 532 553 565 622 672 800 838 855 881 903 908 913 921 932 955 1024 1045 1061 1095 1105 1111 1140 1156 1157 1236 1290 1292 1336 1338 1343 1346 1361 1364 1406 1415 1421 1425 1431 1435 1437 1447 1449 1452 2629 2928 2931 2938 2942 2950 2961 2984 2995 3000 3002 3007 3020 3038 3043 3047 3050", "poses_and_their_eV_above_it_on_the_structures_mesh": [["C to 1 Si; N to 1 Si", 0.0], ["N to 1 Si", 0.29], ["N to 1 Si", 0.36]], "structure_Å": "C1 0.00 0.00 2.24; H2 1.06 -0.28 2.20; H3 -0.22 0.43 3.23; H4 -0.17 0.80 1.51; C5 -0.91 -1.19 1.92; N6 -2.32 -0.73 1.69; C7 -3.09 -0.35 2.91; H8 -2.61 -0.91 3.73; C9 -3.02 1.15 3.24; H10 -1.99 1.52 3.32; H11 -3.52 1.33 4.21; H12 -3.54 1.74 2.48; C13 -4.55 -0.79 2.84; H14 -5.13 -0.14 2.17; H15 -4.65 -1.82 2.48; H16 -5.00 -0.72 3.84; N17 -0.79 -2.21 3.00; C18 -1.27 -3.59 2.69; H19 -1.54 -3.52 1.61; C20 -2.56 -4.01 3.39; H21 -2.93 -4.94 2.94; H22 -2.42 -4.18 4.46; H23 -3.34 -3.24 3.25; C24 -0.17 -4.66 2.79; H25 0.74 -4.33 2.27; H26 0.08 -4.91 3.83; H27 -0.52 -5.59 2.31; Si28 0.04 -1.93 4.49; Cl29 -0.53 -0.25 5.54; Cl30 -0.28 -3.42 5.88; Cl31 2.09 -1.84 4.24; Si(s) -0.27 -1.85 0.10; Si(s) -2.80 -0.13 0.07"}, "run_times": ["a search for a fragment's poses with the learned potential PET-MAD (151 atoms): 1,770 s on 16 vCPUs (Intel Xeon).", "relaxations with a learned potential, and not DFT (151 atoms): 39 s on one shared H100.", "rev-vdW-DF2 relaxation of a slab, 5 runs (120 to 151 atoms): 55 to 704 s each on 16 vCPUs (AMD EPYC, Intel Xeon).", "rev-vdW-DF2 single point on a slab, with a search for lower electronic states, 3 runs (120 to 151 atoms): 36 to 569 s each on 16 vCPUs (AMD EPYC).", "r²SCAN+rVV10 single point on a slab, with a search for lower electronic states, 2 runs (120 to 151 atoms): 214 to 531 s each on 16 vCPUs (AMD EPYC, Intel Xeon).", "optB88-vdW single point on a slab, with a search for lower electronic states, 2 runs (120 to 151 atoms): 69 to 142 s each on 16 vCPUs (AMD EPYC).", "RPBE single point on a slab, with a search for lower electronic states, 2 runs (120 to 151 atoms): 54 to 105 s each on 16 vCPUs (AMD EPYC).", "rev-vdW-DF2 force constants of an adsorbate by finite differences in the DFT code, 6 runs (151 atoms): 842 to 2,140 s each on 16 vCPUs (AMD EPYC, Intel Xeon)."]}